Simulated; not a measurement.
{"formula": "CuCdZnF6", "space_group": "P-31c", "property": "magnetic ground state among collinear orders", "method": {"name": "r²SCAN", "program": "dft", "known_error": "On insulators without a U in our tests, it told rightly whether a magnet has a net moment or is an antiferromagnet in 124 of 135, missed measured ordered moments by 0.4 μB on average, and gave an order to 9 of 22 that really have none. Its competing phases and elements may have used any of our builds. Put on one zero, their energies agreed within 0.13 meV per atom in nine of ten, but about one magnetic run in fifty ended in another state."}, "notes": ["The moments are spins alone, and a site's is that within a sphere whose radius is about 0.4 of its atom's shortest bond."], "caution": "Some of these results are doubtful; see the notes after them.", "structure": {"cell": {"a": 5.255, "c": 9.519}, "sites": [["Cu", "2c", "1/3", "2/3", 0.25], ["Cd", "2b", 0, 0, 0], ["Zn", "2d", "2/3", "1/3", 0.25], ["F", "12i", 0.0012, 0.3513, 0.1358]], "relaxed_in": "r²SCAN", "starting_structure": "a calculated one from the Alexandria database"}, "values": {"magnetic_order": "antiferromagnetic", "kind_of_order_is_decided_in_this_method": false, "net_moment_μB_per_formula_unit": 0.0, "site_moments_μB": {"Cu": [0.78, -0.78], "F": [0.06, -0.06, 0.02, -0.02]}, "list_of_orders_from_another_structure_or_filling": [{"order": "spins opposed in 2/3 of the Cu–Cu pairs at 5.24 Å and half at 5.64 Å", "energy_meV_per_magnetic_atom": -113}, {"order": "spins opposed in 2/3 of the Cu–Cu pairs at 5.24 Å and 1/3 at 5.64 Å", "energy_meV_per_magnetic_atom": -113}, {"order": "spins opposed in 2/3 of the Cu–Cu pairs at 5.24 Å and 2/3 at 5.64 Å", "energy_meV_per_magnetic_atom": -79}, {"order": "parallel spins", "energy_meV_per_magnetic_atom": 0}, {"order": "the ground state's order (spins opposed in none of the Cu–Cu pairs at 5.24 Å and all at 5.64 Å)", "energy_meV_per_magnetic_atom": 15.4}]}, "ground_state": {"method": "r²SCAN", "program": "dft", "energy_above_hull_meV_per_atom": 42}, "notes_on_the_results": {"notes": ["By their coarse meshes of k-points, the list's energies can be several meV off.", "The magnetic order is undecided, since the lowest states are too close to rank with confidence. One of them has a net moment of 1.0 μB per formula unit, and the values are for another. Spins are parallel out to 5.25 Å, and opposed in all of the Cu–Cu pairs at 5.64 Å and in all at 7.71 Å. The spins form alternating (001) layers, 4.8 Å apart.", "This is the lowest state found from nine collinear starts. The list's distances and energies, per Cu, are from rougher runs with fewer k-points, on the structure to which parallel spins first relaxed. With the two compared states relaxed and with the full k-points, this state lies 0.2 meV per Cu below parallel spins. The gap depends on the order: in r²SCAN and on the same k-points, another state, with a net moment of 1.0 μB per formula unit, has a gap that is 0.12 eV narrower. The list leaves out further states, from +7.2 up. In the list, the states at 0 and +15.4 are metals.", "The starting structure's symmetry leaves electrons in a partly filled degenerate level, which this order's lower symmetry splits. Parallel spins weren't found with the same distortion, so the small difference between the two may hold more than a coupling of the spins.", "A distortion to a lower symmetry strains the crystal by up to 2.8% and shifts atoms by up to 0.08 Å, which is averaged out in the structure that is given. Before that averaging, Cu has 6 F (2 at 1.89, 2 at 2.08 and 2 at 2.09 Å).", "The list is from before parallel spins gained 271 meV per Cu, so its differences hold much of that gain, and aren't couplings of the spins.", "Without a U, the gap in r²SCAN of a compound with moments on an open d shell can be several times too narrow."]}}